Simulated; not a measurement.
{"formula": "Ba3AlGe3", "space_group": "Imm2", "property": "electric field gradients and quadrupole couplings", "method": {"name": "r²SCAN", "program": "dft", "known_error": "In our tests on 74 crystals, 83 quadrupole couplings of various elements lay typically 10% from the measured ones, and within 25% four times in five, though small ones can be far off."}, "notes": ["The gradients are for atoms at rest. Vzz is the tensor's principal value of largest size. A coupling is the size of eQVzz/h, for the isotope's tabulated quadrupole moment Q (Stone, IAEA, INDC(NDS)-0833, 2021). A site's number counts its element's sites in the structure's order."], "caution": "Some of these results are doubtful; see the notes after them.", "structure": {"cell": {"a": 4.305, "b": 5.102, "c": 19.826}, "sites": [["Ba", "2a", 0, 0, 0], ["Ba", "2a", 0, 0, 0.3661], ["Ba", "2b", 0, 0.5, 0.6757], ["Al", "2b", 0, 0.5, 0.2462], ["Ge", "2a", 0, 0, 0.5441], ["Ge", "2a", 0, 0, 0.8143], ["Ge", "2b", 0, 0.5, 0.1181]], "relaxed_in": "r²SCAN", "starting_structure": "a calculated one from the Alexandria database"}, "values": {"sites": {"Ba1": {"Vzz_1e21_V_per_m2": 1.99, "asymmetry": 0.38, "isotope": "137Ba", "quadrupole_coupling_size_MHz": 11.4, "highest_NQR_line_MHz": 5.83}, "Ba2": {"Vzz_1e21_V_per_m2": 2.66, "asymmetry": 0.67, "isotope": "137Ba", "quadrupole_coupling_size_MHz": 15.2, "highest_NQR_line_MHz": 8.15}, "Ba3": {"Vzz_1e21_V_per_m2": 3.79, "asymmetry": 0.11, "isotope": "137Ba", "quadrupole_coupling_size_MHz": 21.6, "highest_NQR_line_MHz": 10.8}, "Al": {"Vzz_1e21_V_per_m2": -0.76, "asymmetry": 0.98, "isotope": "27Al", "quadrupole_coupling_size_MHz": 2.68, "highest_NQR_line_MHz": 0.712}, "Ge1": {"Vzz_1e21_V_per_m2": -12.4, "asymmetry": 0.69, "isotope": "73Ge", "quadrupole_coupling_size_MHz": 58.8, "highest_NQR_line_MHz": 9.41}, "Ge2": {"Vzz_1e21_V_per_m2": -2.33, "asymmetry": 0.22, "isotope": "73Ge", "quadrupole_coupling_size_MHz": 11.1, "highest_NQR_line_MHz": 1.84}, "Ge3": {"Vzz_1e21_V_per_m2": 8.58, "asymmetry": 0.99, "isotope": "73Ge", "quadrupole_coupling_size_MHz": 40.7, "highest_NQR_line_MHz": 6.21}}}, "ground_state": {"method": "r²SCAN", "program": "dft", "energy_above_hull_meV_per_atom": 13, "magnetic_order": "none"}, "notes_on_the_results": {"notes": ["By Löwdin's projections, Al's p orbital along the axis of Vzz holds 0.67 electrons, and the two across it 0.71 each on average. These counts move charge from anions to cations, so they compare only between sites with like neighbours, and to about 0.03 electron. In our tests an imbalance of under 0.2 electron followed the gradient poorly.", "At Ba1, Ba2, Ba3, Ge1, Ge2 and Ge3, a coarser mesh of k-points may change the gradient by up to a quarter, or by 0.04 × 10²¹ V/m² where it is small.", "Where the asymmetry is near 1, Vzz's sign and axis say little."]}, "run_times": {"this_property": ["r²SCAN single point with electric field gradients, 2 runs (7 atoms): 20 s (1,125 k-points) and 35 s (2,160 k-points) on 16 vCPUs (AMD EPYC).", "r²SCAN single point (7 atoms, 480 k-points): 42 s on 4 vCPUs (AMD EPYC).", "Together these used 17 vCPU-minutes."]}}